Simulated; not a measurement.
{"series": "Fe on C's site in 3C-SiC, at each charge, as a scatterer of heat", "what_changes": "the charge", "about": "These values are gathered from the members' own records, and the series may have further members that aren't given here. A pair of members is compared in the methods that have both. The methods disagree on it if two put it in opposite orders, each by more than any stated margin, and it's otherwise too close to tell if one is within that margin. Signs are counted likewise. A percentage is null where the mean size is within the margin. Agreement between methods doesn't show that they're right.", "quantities": [{"quantity": "the thermal resistivity that 1e20 defects per cm³ add at 300 K, in m K/kW", "methods_and_checks": ["Each value is from VASP's force constants in that method, our T-matrix for one defect, and phono3py's Boltzmann equation, with our own sum over the three lowest branches. HSE06 and PBEsol take part of their force constants from r²SCAN, so the three aren't independent. Scattering by free carriers is left out, and for dopants that give them the measured added resistivity is typically four times r²SCAN's. For other impurities r²SCAN's is typically off by a factor of 1.6, either way. Both missed our pass mark of 1.5. Defects nearly always lower the conductivity, so the tally of signs says little here."], "members": [{"member": "a charge of +3", "note": "In r²SCAN the guest has moved 1.5 Å off the site of the C that it replaces, so it isn't a plain substitution, and is more like an interstitial beside a vacancy.", "r²SCAN": 4.28, "HSE06": 4.41, "PBEsol": 4.86}, {"member": "a charge of +2", "note": "It's rough in PBEsol, for a reason that its own record gives. In r²SCAN the guest has moved 1.0 Å off the site of the C that it replaces, so it isn't a plain substitution, and is more like an interstitial beside a vacancy.", "r²SCAN": 3.76, "HSE06": 3.72, "PBEsol": 5.39}, {"member": "a charge of +1", "note": "It's rough in PBEsol, for a reason that its own record gives. In r²SCAN the guest has moved 1.1 Å off the site of the C that it replaces, so it isn't a plain substitution, and is more like an interstitial beside a vacancy.", "r²SCAN": 4.45, "HSE06": 4.41, "PBEsol": 5.87}, {"member": "a charge of 0", "note": "It's rough in PBEsol, for a reason that its own record gives. In r²SCAN the guest has moved 1.2 Å off the site of the C that it replaces, so it isn't a plain substitution, and is more like an interstitial beside a vacancy.", "r²SCAN": 4.21, "HSE06": 4.13, "PBEsol": 5.28}], "agreement": {"all methods": {"on_each_member's_sign": {"agree": 4, "disagree": 0}, "on_each_pair's_order": {"agree": 2, "disagree": 3, "too_close_to_tell": 1}}, "HSE06 against r²SCAN": {"on_each_member's_sign": {"agree": 4, "disagree": 0}, "on_each_pair's_order": {"agree": 5, "disagree": 0, "too_close_to_tell": 1}, "mean_difference": -0.0075, "mean_absolute_difference_as_percent_of_the_mean_size": 1.7, "mean_absolute_difference_in_changes_between_members_as_percent_of_their_mean_size": 29.4}, "PBEsol against r²SCAN": {"on_each_member's_sign": {"agree": 4, "disagree": 0}, "on_each_pair's_order": {"agree": 3, "disagree": 3}, "mean_difference": 1.18, "mean_absolute_difference_as_percent_of_the_mean_size": 28.1, "mean_absolute_difference_in_changes_between_members_as_percent_of_their_mean_size": 163.6}}}, {"quantity": "the fall in the conductivity, as a mean over directions, at 300 K with 1e20 defects per cm³, in per cent", "methods_and_checks": ["Each value is from VASP's force constants in that method, our T-matrix for one defect, and phono3py's Boltzmann equation, with our own sum over the three lowest branches. HSE06 and PBEsol take part of their force constants from r²SCAN, so the three aren't independent. Scattering by free carriers is left out, and for dopants that give them the measured added resistivity is typically four times r²SCAN's. For other impurities r²SCAN's is typically off by a factor of 1.6, either way. Both missed our pass mark of 1.5. Defects nearly always lower the conductivity, so the tally of signs says little here."], "members": [{"member": "a charge of +3", "note": "In r²SCAN the guest has moved 1.5 Å off the site of the C that it replaces, so it isn't a plain substitution, and is more like an interstitial beside a vacancy.", "r²SCAN": 67.1, "HSE06": 69.5, "PBEsol": 69.2}, {"member": "a charge of +2", "note": "It's rough in PBEsol, for a reason that its own record gives. In r²SCAN the guest has moved 1.0 Å off the site of the C that it replaces, so it isn't a plain substitution, and is more like an interstitial beside a vacancy.", "r²SCAN": 64.2, "HSE06": 65.8, "PBEsol": 71.4}, {"member": "a charge of +1", "note": "It's rough in PBEsol, for a reason that its own record gives. In r²SCAN the guest has moved 1.1 Å off the site of the C that it replaces, so it isn't a plain substitution, and is more like an interstitial beside a vacancy.", "r²SCAN": 68.0, "HSE06": 69.5, "PBEsol": 73.1}, {"member": "a charge of 0", "note": "It's rough in PBEsol, for a reason that its own record gives. In r²SCAN the guest has moved 1.2 Å off the site of the C that it replaces, so it isn't a plain substitution, and is more like an interstitial beside a vacancy.", "r²SCAN": 66.8, "HSE06": 68.1, "PBEsol": 71.0}], "agreement": {"margin": 1.0, "all methods": {"on_each_member's_sign": {"agree": 4, "disagree": 0}, "on_each_pair's_order": {"agree": 2, "disagree": 2, "too_close_to_tell": 2}}, "HSE06 against r²SCAN": {"on_each_member's_sign": {"agree": 4, "disagree": 0}, "on_each_pair's_order": {"agree": 4, "disagree": 0, "too_close_to_tell": 2}, "mean_difference": 1.7, "mean_absolute_difference_as_percent_of_the_mean_size": 2.6, "mean_absolute_difference_in_changes_between_members_as_percent_of_their_mean_size": 29.1}, "PBEsol against r²SCAN": {"on_each_member's_sign": {"agree": 4, "disagree": 0}, "on_each_pair's_order": {"agree": 2, "disagree": 1, "too_close_to_tell": 3}, "mean_difference": 4.65, "mean_absolute_difference_as_percent_of_the_mean_size": 7.0, "mean_absolute_difference_in_changes_between_members_as_percent_of_their_mean_size": 138.5}}}, {"quantity": "the guest's mean stiffness against being moved alone, as a change in per cent from that of the atom that it replaces", "methods_and_checks": ["Each value is from VASP's force constants in that method, our T-matrix for one defect, and phono3py's Boltzmann equation, with our own sum over the three lowest branches. HSE06 and PBEsol take part of their force constants from r²SCAN, so the three aren't independent. Scattering by free carriers is left out, and for dopants that give them the measured added resistivity is typically four times r²SCAN's. For other impurities r²SCAN's is typically off by a factor of 1.6, either way. Both missed our pass mark of 1.5."], "members": [{"member": "a charge of +3", "note": "In r²SCAN the guest has moved 1.5 Å off the site of the C that it replaces, so it isn't a plain substitution, and is more like an interstitial beside a vacancy.", "r²SCAN": -21.0, "HSE06": -25.0, "PBEsol": -17.0}, {"member": "a charge of +2", "note": "It's rough in PBEsol, for a reason that its own record gives. In r²SCAN the guest has moved 1.0 Å off the site of the C that it replaces, so it isn't a plain substitution, and is more like an interstitial beside a vacancy.", "r²SCAN": -36.0, "HSE06": -41.0, "PBEsol": -19.0}, {"member": "a charge of +1", "note": "It's rough in PBEsol, for a reason that its own record gives. In r²SCAN the guest has moved 1.1 Å off the site of the C that it replaces, so it isn't a plain substitution, and is more like an interstitial beside a vacancy.", "r²SCAN": -22.0, "HSE06": -26.0, "PBEsol": -16.0}, {"member": "a charge of 0", "note": "It's rough in PBEsol, for a reason that its own record gives. In r²SCAN the guest has moved 1.2 Å off the site of the C that it replaces, so it isn't a plain substitution, and is more like an interstitial beside a vacancy.", "r²SCAN": -9.0, "HSE06": -10.0, "PBEsol": -15.0}], "agreement": {"margin": 2.0, "all methods": {"on_each_member's_sign": {"agree": 4, "disagree": 0}, "on_each_pair's_order": {"agree": 2, "disagree": 0, "too_close_to_tell": 4}}, "HSE06 against r²SCAN": {"on_each_member's_sign": {"agree": 4, "disagree": 0}, "on_each_pair's_order": {"agree": 5, "disagree": 0, "too_close_to_tell": 1}, "mean_difference": -3.5, "mean_absolute_difference_as_percent_of_the_mean_size": 15.9, "mean_absolute_difference_in_changes_between_members_as_percent_of_their_mean_size": 14.6}, "PBEsol against r²SCAN": {"on_each_member's_sign": {"agree": 4, "disagree": 0}, "on_each_pair's_order": {"agree": 2, "disagree": 0, "too_close_to_tell": 4}, "mean_difference": 5.25, "mean_absolute_difference_as_percent_of_the_mean_size": 37.5, "mean_absolute_difference_in_changes_between_members_as_percent_of_their_mean_size": 86.6}}}]}